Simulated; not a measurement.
{"formula": "Ba2CaTe3", "space_group": "P-3m1", "property": "point defect", "of": {"defect": "La on Ca's site"}, "method": {"name": "HSE06 supercell at one k-point, with the atoms held where r²SCAN+rVV10 left them after a search in PBEsol, and corrected for its size", "program": "VASP 6.6.1, with our DFT code for the band gap and the permittivities, and pydefect 0.10.1 for the correction"}, "notes": ["Charges from +1 to −3 were calculated, in a supercell of 48 atoms whose images lie 9.6 Å apart. There, at one mean-value k-point, away from Γ, VASP relaxed 20 defect structures with PBEsol, and then, with r²SCAN+rVV10, the best at each charge that the defect held. A relaxation stops, often at its first step in the second functional, once it is predicted to gain under 4 meV more in the first or 8 meV in the second, and that gain is counted. One that runs out of steps may have up to 50 meV left. The size correction (after Kumagai and Oba) uses a static permittivity of 11.4 to 11.5 by axis.", "Only the nearest neighbours are listed, so longer bonds may be left out.", "The remaining notes are on the crystal's structure and ground state.", "The gap in r²SCAN+rVV10 is typically 20 to 30% too narrow, by our tests.", "With spin–orbit coupling a gap in r²SCAN+rVV10 is usually too narrow, so it needn't be nearer the real one than the gap without."], "caution": "Some of these results are doubtful; see the notes after them.", "values": {"host_band_gap_eV": 2.18, "stable_charges": null, "transition_levels": [{"charges": "+1/0", "above_valence_band_eV": null, "below_conduction_band_eV": null}]}, "structure": {"cell": {"a": 4.797, "c": 11.804}, "sites": [["Ba", "2d", "1/3", "2/3", 0.3227], ["Ca", "1a", 0, 0, 0], ["Te", "1b", 0, 0, 0.5], ["Te", "2d", "1/3", "2/3", 0.8551]], "relaxed_in": "r²SCAN+rVV10", "starting_structure": "a calculated one from the Open Quantum Materials Database"}, "ground_state": {"method": "r²SCAN+rVV10", "program": "our DFT code", "energy_above_hull_meV_per_atom": 24, "magnetic_order": "none"}, "notes_on_the_results": {"notes": ["VASP then ran HSE06 on four of the defect's structures and on the perfect cell, with the atoms held. Those are the states that were stable in r²SCAN or might become so, with any other spin that lay lowest in PBEsol but that neither of the two could hold, and the hybrid hasn't tested any other charge. The valence-band top is the perfect cell's highest level, moved by r²SCAN's step from its k-point to the true top, and the gap of 2.2 eV is HSE06's by our DFT code. These values leave out spin–orbit coupling, which narrows the ground state's gap by 0.24 eV.", "The study in r²SCAN has these doubts. At a charge of 0 the electron settles on La, whose empty 4f levels r²SCAN puts too low, so that charge's energy and levels aren't settled. The hybrid ran only on its structures, so a level beside a charge of 0 isn't settled here either.", "As the Fermi level rises through the gap, the defect's charge seems to go from +1 to 0. (+1/0) isn't settled, and came out 2.12 eV above the valence-band top and 0.06 eV below the conduction-band bottom. No negative state was found to be stable in the gap (though the crossing (0/−1) lies only 0.09 eV inside the conduction band).", "Counting from the valence-band top, the study from r²SCAN+rVV10's energies, in the same gap, has (+1/0) at 2.02 eV. Not all of that study's levels are settled.", "At a charge of +1, it has 6 Te at 3.27 Å, where Ca had 6 Te at 3.26 Å. At a charge of 0, with one unpaired electron and 38% of the atoms' spin on one La, it has 6 Te at 3.26 Å, where Ca had 6 Te at 3.26 Å.", "Where La has a partly filled d or f shell, its levels are less sure, since its structures and spins come from semilocal functionals, and a hybrid too can misplace such a shell. At a charge of −1 the extra electrons spread widely from each of the search's usual starting structures that settled in PBEsol, whose conduction band lies too low. So four distorted starting structures were relaxed again at a k-point where that band lies 0.68 eV higher. None gave a settled structure with those electrons localised in the gap. A DX centre isn't ruled out."], "on_the_method": {"known_error": "Twenty donors' levels were 0.13 eV from measured ones on average, but the eight deeper than 0.1 eV were 0.3 off and the worst 1.2."}}, "run_times": {"this_property": ["Our DFT code, r²SCAN single point, 2 runs (6 atoms): 6 s (50 k-points) and 13 s (243 k-points) on 4 vCPUs (AMD EPYC).", "Our DFT code, r²SCAN single point with band energies, 2 runs (6 atoms, 50 k-points): 10 s (bands at 20 k-points) and 15 s (bands at 52 k-points) on 4 vCPUs (AMD EPYC).", "Our DFT code, HSE06 single point with band energies (6 atoms, 50 k-points, bands at 1 k-point): 29 s on 16 vCPUs (AMD EPYC).", "Our DFT code, r²SCAN single point with band energies (6 atoms, 72 k-points, bands at 4 k-points): 6 s on 4 vCPUs (AMD EPYC).", "Our DFT code, r²SCAN DFPT Γ-point phonons, permittivity and Born charges with their ground state (6 atoms, 72 k-points, further k-points of its own for the field's response): 21 s on 16 vCPUs (AMD EPYC).", "pydefect, finite-size charge corrections, 31 runs: 2 to 4 s each on 4 vCPUs, summing to 75 s.", "Its runs, timed or not, include those on the perfect crystal, and the semilocal search for the defect's structures."]}}